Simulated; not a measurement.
{"series": "Loss of OMe from Zr(OMe)Z3 as a radical, in the gas", "what_changes": "the ligand Z, which stays", "about": "These values are gathered from the members' own records, and the series may have further members that aren't given here. A pair of members is compared in the methods that have both. The methods disagree on it if two put it in opposite orders, each by more than any stated margin, and it's otherwise too close to tell if one is within that margin. Signs are counted likewise. A percentage is null where the mean size is within the margin. Agreement between methods doesn't show that they're right.", "quantities": [{"quantity": "the reaction's enthalpy at 298 K, in kJ/mol", "methods_and_checks": ["Single points, in Gaussian bases, on PBE0-D3(BJ) structures, with shared vibrational and spin–orbit terms. CCSD(T) is in a triple-zeta basis, with MP2's correction to quadruple zeta. A member may never have been made. The check that follows covers only the members that are marked as within it. On 30 measured transition metals' bond enthalpies (nearly all to F, Cl or methyl, and none of them to Zr or Hf), ωB97M-V is off by a mean of 18 kJ/mol (4.8%), and passes the marks that were set beforehand."], "members": [{"member": "ZrCl3(OMe) (Z = Cl)", "ωB97M-V": 478.2, "PBE0-D3(BJ)": 466.5, "r²SCAN-D4": 466.5, "ωB97M(2)": 487.5, "CCSD(T)": 490.5}, {"member": "Zr(NMe2)3(OMe) (Z = NMe2, dimethylamido)", "ωB97M-V": 479.6, "PBE0-D3(BJ)": 456.9, "r²SCAN-D4": 453.1, "ωB97M(2)": 482.6, "CCSD(T)": 483.9}, {"member": "Zr(OMe)4 (Z = OMe, methoxo)", "ωB97M-V": 464.6, "PBE0-D3(BJ)": 447.0, "r²SCAN-D4": 442.7, "ωB97M(2)": 467.3, "CCSD(T)": 472.2}], "agreement": {"margin": 4.0, "all methods": {"on_each_member's_sign": {"agree": 3, "disagree": 0}, "on_each_pair's_order": {"agree": 2, "disagree": 0, "too_close_to_tell": 1}}, "PBE0-D3(BJ) against ωB97M-V": {"on_each_member's_sign": {"agree": 3, "disagree": 0}, "on_each_pair's_order": {"agree": 2, "disagree": 0, "too_close_to_tell": 1}, "mean_difference": -17.3, "mean_absolute_difference_as_percent_of_the_mean_size": 3.7, "mean_absolute_difference_in_changes_between_members_as_percent_of_their_mean_size": 73.3}, "r²SCAN-D4 against ωB97M-V": {"on_each_member's_sign": {"agree": 3, "disagree": 0}, "on_each_pair's_order": {"agree": 2, "disagree": 0, "too_close_to_tell": 1}, "mean_difference": -20.0, "mean_absolute_difference_as_percent_of_the_mean_size": 4.2, "mean_absolute_difference_in_changes_between_members_as_percent_of_their_mean_size": 98.7}, "ωB97M(2) against ωB97M-V": {"on_each_member's_sign": {"agree": 3, "disagree": 0}, "on_each_pair's_order": {"agree": 2, "disagree": 0, "too_close_to_tell": 1}, "mean_difference": 5.0, "mean_absolute_difference_as_percent_of_the_mean_size": 1.1, "mean_absolute_difference_in_changes_between_members_as_percent_of_their_mean_size": 44.0}, "CCSD(T) against ωB97M-V": {"on_each_member's_sign": {"agree": 3, "disagree": 0}, "on_each_pair's_order": {"agree": 2, "disagree": 0, "too_close_to_tell": 1}, "mean_difference": 8.07, "mean_absolute_difference_as_percent_of_the_mean_size": 1.7, "mean_absolute_difference_in_changes_between_members_as_percent_of_their_mean_size": 53.3}}}, {"quantity": "the length of the bond that breaks, in Å", "methods_and_checks": ["Relaxed in PBE0-D3(BJ), in the DFT code. On 33 measured gas-phase bond lengths, PBE0-D3(BJ) is off by a mean of 0.009 Å (0.5%), and passes the marks that were set beforehand."], "members": [{"member": "ZrCl3(OMe) (Z = Cl)", "PBE0-D3(BJ)": 1.863}, {"member": "Zr(NMe2)3(OMe) (Z = NMe2, dimethylamido)", "PBE0-D3(BJ)": 1.944}, {"member": "Zr(OMe)4 (Z = OMe, methoxo)", "PBE0-D3(BJ)": 1.926}]}]}